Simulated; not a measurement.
{"formula": "LiCaSb", "space_group": "Pnma", "property": "dielectric response", "method": {"name": "r²SCAN perturbation theory, at 0 K", "program": "dft", "known_error": "In our tests against measurements, in r²SCAN, electronic permittivities of main-group and closed-shell compounds were typically 4% too high (65 crystals), and static ones under 20 were 4% off (85, mostly measured at room temperature)."}, "notes": ["In our tests on crystals that have gaps under 1.5 eV and no Pb or Bi, the electronic permittivity was up to 40% off.", "The indices and the reflectance, at normal incidence, hold well below the gap and above the vibrations, and the polarisability is by Clausius and Mossotti's relation. A single permittivity is a mean over directions, and the single index and the reflectance follow from the mean electronic permittivity. The principal indices are listed lowest first, and the birefringence is their spread.", "Tensors have x along a and y in the plane of a and b, and a Born tensor is that of the atom at its site's listed position, with a row for each direction of the field.", "The listed frequencies are harmonic, at Γ and transverse, with each degenerate set given once. Stability away from Γ wasn't calculated.", "The values leave out spin–orbit coupling.", "The remaining notes are on the crystal's structure and ground state.", "With spin–orbit coupling a gap in r²SCAN is usually too narrow, so it needn't be nearer the real one than the gap without."], "caution": "Some of these results are doubtful; see the notes after them.", "values": {"static_permittivity": 16.7, "electronic_permittivity": 9.03, "ionic_permittivity": 7.64, "refractive_index": 3.01, "principal_refractive_indices": [2.989, 2.999, 3.028], "birefringence": 0.039, "reflectance_below_the_gap": 0.251, "electronic_polarisability_Å3_per_formula_unit": 12.8, "static_permittivity_tensor": [[17.1, 0, 0], [0, 15.5, 0], [0, 0, 17.4]], "electronic_permittivity_tensor": [[9.17, 0, 0], [0, 8.94, 0], [0, 0, 8.99]], "born_charges_e": [{"site": "Li", "mean": 0.83, "tensor": [[0.84, 0, 0.06], [0, 0.8, 0], [0, 0, 0.85]]}, {"site": "Ca", "mean": 2.3, "tensor": [[2.28, 0, 0.04], [0, 2.36, 0], [0.06, 0, 2.26]]}, {"site": "Sb", "mean": -3.13, "tensor": [[-3.12, 0, 0.09], [0, -3.15, 0], [-0.08, 0, -3.1]]}], "infrared_active_frequencies_cm-1": [91, 101, 137, 144, 151, 157, 200, 252, 283, 348, 352, 356], "permittivity_that_each_adds": [0.28, 0.06, 0.03, 2.35, 2.32, 2.04, 0.0, 0.23, 0.02, 0.16, 0.13, 0.0], "other_optical_frequencies_cm-1": [67, 90, 91, 92, 93, 105, 115, 137, 137, 146, 146, 150, 167, 183, 259, 266, 342, 343, 348, 351, 361], "highest_polar_longitudinal_frequency_cm-1": 361}, "structure": {"cell": {"a": 7.657, "b": 4.626, "c": 8.321}, "sites": [["Li", "4c", 0.1507, 0.25, 0.0721], ["Ca", "4c", 0.0106, 0.25, 0.7023], ["Sb", "4c", 0.2685, 0.25, 0.4002]], "relaxed_in": "r²SCAN", "starting_structure": "a calculated one from the Materials Project"}, "ground_state": {"method": "r²SCAN", "program": "dft", "energy_above_hull_meV_per_atom": 0, "magnetic_order": "none"}, "notes_on_the_results": {"notes": ["The k-mesh may be coarse for the vibrations. It wasn't refined further, since a small error in their forces would change the static permittivity by under 4%.", "The least direct gap is only 1.01 eV in r²SCAN, whose gaps are usually too narrow, so the electronic permittivity and the figures that grow with it may be too large. In our tests r²SCAN's ε∞ was 7% above measurement in GaAs, but 29% in Cu₂O, whose band edge has d states.", "Of the 7.64 that the ions add to the mean permittivity, 2.35 comes from the vibration at 144 cm⁻¹ (kinetic energy 69% Ca and 29% Sb), 2.32 from that at 151 cm⁻¹ (67% Ca and 30% Sb) and 2.04 from that at 157 cm⁻¹ (75% Ca and 25% Sb). The lowest vibration that adds 0.1 or more is at 91 cm⁻¹ (94% Sb), and adds 0.28. The polar vibrations' mean frequency, weighted by what each adds and taken over inverse squares, is 148 cm⁻¹.", "The lowest optical vibration's kinetic energy is 83% Sb and 14% Ca, and the highest one's 94% Li.", "The structure's symmetry forbids piezoelectricity.", "The remaining notes are on the crystal's structure and ground state.", "Without spin–orbit coupling, a narrow gap in r²SCAN of a compound of Sb, Te, Hg or Tl can be too wide as well as too narrow."]}, "run_times": {"this_property": ["r²SCAN DFPT Γ-point phonons, permittivity and Born charges with their ground state (12 atoms, 90 k-points, 360-point k-mesh for the density and further k-points of its own for the field's response): 84 s on 16 vCPUs (AMD EPYC)."]}}